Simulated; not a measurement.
{"material": "BaTiO₃/BiScO₃ on BiScO₃(001)", "family": "junctions of perovskite oxides", "design": {"substrate": "BiScO3", "face": "001", "first": "BaTiO3", "second": "BiScO3"}, "junction": "BaTiO₃/BiScO₃ on BiScO₃(001)", "structure": "perovskite", "substrate": "BiScO₃", "face": "(001)", "method": {"program": "dft", "version": "0.2.0 for most permittivities and relaxations of superlattices", "settings": "PAW at 520 eV. Each layer is relaxed in r²SCAN as a strained bulk crystal. Its band edges are those of a dielectric-dependent hybrid, which is PBE0 with its share of exact exchange set once to the inverse of the layer's electronic permittivity in r²SCAN. r²SCAN adds the shifts from a finer k-mesh and from spin–orbit coupling. The potentials at the atoms of an r²SCAN superlattice line up the two layers, whose middles are held while the interfaces relax, and the barriers are the mean of its two interfaces'."}, "check_against_measurements": {"summary": "The barrier for holes was compared with five measured junctions (Schafranek et al., 2011; Treske et al., 2015; Baniecki et al., 2017; Kim et al., 2019; Hoffmann et al., 2026), which are too few for a verdict. Two of the five are photoemission values that their authors think 0.3 and 0.4 eV too small, and two more junctions were left out since laboratories disagree. Its mean error was 0.58 eV in a value, more than the measured values' mean size of 0.34 eV, and 0.43 eV in a change between two junctions, which beats predicting no change (0.73 eV) only through one of the five. Two barriers calculated as 1.1 eV were measured as 0.16 and 0.30 eV, and one calculated as −0.54 eV as 0.15 eV. HSE06, which hadn't been chosen beforehand, did better on the same five, with 0.37 eV in a value and 0.16 eV in a change. The barrier for electrons did worse than predicting no change, with a mean error of 1.2 eV on six junctions, whose values were derived from valence offsets and gaps, or from tunnelling fits that their authors call underestimates (Kim et al., 2017 and 2019; Cho et al., 2021). Alloys and the gaps are unchecked.", "properties": {"barrier for holes": {"bar": "missed, with too few cases, an error in a change of 0.43 eV, against a bar of 0.35 and 0.73 for predicting no change, and an error in a value of 0.58 eV, against a bar of 0.17", "least_change_taken_as_resolved": "0.75 eV"}}, "failed": {"barrier for electrons": "an error in a change of 0.83 eV, against a bar of 0.13 and 0.27 for predicting no change"}}, "warnings": "An alloy is one small ordered cell, the interfaces are undoped, and the atoms don't vibrate. Whether a layer could be grown, or would relax its strain, separate or take another structure, is untested. Each bulk layer keeps a centre of inversion, so a ferroelectric is calculated unpolarised. The superlattice's free planes can polarise. In five junctions with a titanate, barring their moves in the plane changed the r²SCAN line-up by up to 0.05 eV. Relaxed in the DFT code's r²SCAN, eleven alloys' lattice constants lay from 0.1% below to 0.8% above the interpolated ones, so an alloy's strains can be out by that much. Two B cations in equal amounts are in rock-salt order, whose gap may be far from a random alloy's. The layers share an AO plane at one interface and a BO₂ plane at the other, and the barriers are the mean of the two. Those planes leave no charge even where the cations' valences differ, so any electron gas is left out.", "definitions": "The barrier for electrons is the second layer's conduction edge less the first's, and that for holes is the first's valence edge less the second's. Of the four methods, the last is the result, and the only one that the check against measurements speaks of. The substrate only sets the lattice in the plane. Strain is positive under tension, against a lattice that in an alloy is interpolated linearly between calculated ones.", "barriers_from_the_first_layer_into_the_second_eV": {"r²SCAN": {"electrons": 1.585, "holes": -0.454}, "HSE06": {"electrons": 1.438, "holes": -0.725}, "dielectric-dependent hybrid": {"electrons": 1.454, "holes": -0.62}, "that hybrid with spin–orbit coupling": {"electrons": 0.935, "holes": -0.586}}, "calculated_alignment": "staggered (type II)", "layers": [{"material": "BaTiO₃", "is_an_ordered_model_of_an_alloy": false, "strains_along_the_cell_vectors_in_the_plane_percent": [0.85, 0.85], "principal_strains_in_the_plane_percent": [0.85, 0.85], "strain_along_the_growth_percent": -0.6, "mean_bonds_A": {"Ti–O": 2.004}, "mean_B_O_B_angles_degrees": {"in the plane": 180.0, "across the plane": 180.0}, "electronic_permittivity_r2scan": 6.06, "share_of_exact_exchange": 0.165, "orbitals_of_the_edges_r2scan": {"valence": {"O 2p": 1.0}, "conduction": {"Ti 3d": 1.0}}, "gap_eV": {"r²SCAN": 2.116, "HSE06": 3.167, "dielectric-dependent hybrid": 3.149, "that hybrid with spin–orbit coupling": 3.139}, "structure_before_relaxing_A": {"symbols": ["O", "O", "O", "O", "O", "O", "O", "O", "O", "O", "O", "O", "Ti", "Ti", "Ti", "Ti", "Ba", "Ba", "Ba", "Ba"], "cell": [[5.697, 0.0, 0.0], [0.0, 5.697, 0.0], [0.0, 0.0, 7.94755]], "positions": [[1.281825, 1.566675, -0.198711], [4.130325, 1.281825, 0.198711], [1.566675, 4.415175, -0.198711], [4.415175, 4.130325, 0.198711], [0.284818, 0.0, 1.986888], [2.563682, 2.8485, 1.986888], [1.281825, 1.566675, 4.172486], [4.130325, 1.281825, 3.775064], [1.566675, 4.415175, 4.172486], [4.415175, 4.130325, 3.775064], [-0.284818, 0.0, 5.960663], [3.133318, 2.8485, 5.960663], [0.0, 0.0, 0.0], [2.8485, 2.8485, 0.0], [0.0, 0.0, 3.973775], [2.8485, 2.8485, 3.973775], [2.8485, 0.0, 1.986888], [0.0, 2.8485, 1.986888], [2.8485, 0.0, 5.960663], [0.0, 2.8485, 5.960663]]}, "structure_after_relaxing_A": {"symbols": ["O", "O", "O", "O", "O", "O", "O", "O", "O", "O", "O", "O", "Ti", "Ti", "Ti", "Ti", "Ba", "Ba", "Ba", "Ba"], "cell": [[5.697, 0.0, 0.0], [0.0, 5.697, 0.0], [0.0, 0.0, 7.939853]], "positions": [[1.424232, 1.424268, 7.939774], [4.272732, 1.424232, 7.9e-05], [1.424268, 4.272768, 7.939774], [4.272768, 4.272732, 7.9e-05], [0.000102, -1e-06, 1.984963], [2.848398, 2.848499, 1.984963], [1.424232, 1.424268, 3.970005], [4.272732, 1.424232, 3.969848], [1.424268, 4.272768, 3.970005], [4.272768, 4.272732, 3.969848], [5.696898, 1e-06, 5.95489], [2.848602, 2.848501, 5.95489], [0.0, 0.0, 0.0], [2.8485, 2.8485, 0.0], [0.0, 0.0, 3.969927], [2.8485, 2.8485, 3.969927], [2.848496, 3.5e-05, 1.984963], [4e-06, 2.848535, 1.984963], [2.848504, -3.5e-05, 5.95489], [-4e-06, 2.848465, 5.95489]]}}, {"material": "BiScO₃", "is_an_ordered_model_of_an_alloy": false, "strains_along_the_cell_vectors_in_the_plane_percent": [0.0, 0.0], "principal_strains_in_the_plane_percent": [0.0, 0.0], "strain_along_the_growth_percent": -0.16, "mean_bonds_A": {"Sc–O": 2.121}, "mean_B_O_B_angles_degrees": {"in the plane": 143.6, "across the plane": 142.8}, "electronic_permittivity_r2scan": 6.05, "share_of_exact_exchange": 0.165, "orbitals_of_the_edges_r2scan": {"valence": {"O 2p": 0.789, "Sc 4s": 0.006, "Sc 3d": 0.02, "Bi 6s": 0.156, "Bi 6p": 0.023}, "conduction": {"O 2s": 0.134, "O 2p": 0.118, "Sc 3s": 0.005, "Sc 4s": 0.014, "Sc 3d": 0.204, "Bi 6p": 0.523}}, "gap_eV": {"r²SCAN": 3.247, "HSE06": 3.88, "dielectric-dependent hybrid": 3.983, "that hybrid with spin–orbit coupling": 3.488}, "structure_before_relaxing_A": {"symbols": ["O", "O", "O", "O", "O", "O", "O", "O", "O", "O", "O", "O", "Sc", "Sc", "Sc", "Sc", "Bi", "Bi", "Bi", "Bi"], "cell": [[5.697, 0.0, 0.0], [0.0, 5.697, 0.0], [0.0, 0.0, 8.057]], "positions": [[1.281825, 1.566675, -0.201419], [4.130325, 1.281825, 0.201419], [1.566675, 4.415175, -0.201419], [4.415175, 4.130325, 0.201419], [0.284858, 0.0, 2.01425], [2.563642, 2.8485, 2.01425], [1.281825, 1.566675, 4.229919], [4.130325, 1.281825, 3.827081], [1.566675, 4.415175, 4.229919], [4.415175, 4.130325, 3.827081], [-0.284858, 0.0, 6.04275], [3.133358, 2.8485, 6.04275], [0.0, 0.0, 0.0], [2.8485, 2.8485, 0.0], [0.0, 0.0, 4.0285], [2.8485, 2.8485, 4.0285], [2.8485, 0.0, 2.01425], [0.0, 2.8485, 2.01425], [2.8485, 0.0, 6.04275], [0.0, 2.8485, 6.04275]]}, "structure_after_relaxing_A": {"symbols": ["O", "O", "O", "O", "O", "O", "O", "O", "O", "O", "O", "O", "Sc", "Sc", "Sc", "Sc", "Bi", "Bi", "Bi", "Bi"], "cell": [[5.697, 0.0, 0.0], [0.0, 5.697, 0.0], [0.0, 0.0, 8.04404]], "positions": [[1.068985, 1.7568, 7.595729], [3.917485, 1.0917, 0.448311], [1.779515, 4.6053, 7.595729], [4.628015, 3.9402, 0.448311], [0.65418, 0.176827, 2.01101], [2.19432, 3.025327, 2.01101], [1.068985, 1.7568, 4.470331], [3.917485, 1.0917, 3.573709], [1.779515, 4.6053, 4.470331], [4.628015, 3.9402, 3.573709], [5.04282, -0.176827, 6.03303], [3.50268, 2.671673, 6.03303], [0.0, -0.0, -0.0], [2.8485, 2.8485, -0.0], [0.0, -0.0, 4.02202], [2.8485, 2.8485, 4.02202], [2.891847, -0.20082, 2.01101], [-0.043347, 2.64768, 2.01101], [2.805153, 0.20082, 6.03303], [0.043347, 3.04932, 6.03303]]}}], "superlattice": {"thicknesses_A": {"BaTiO₃": 21.8, "BiScO₃": 26.1}, "atoms_held": [1, 3, 6, 8, 11, 14, 17, 20, 23, 26, 29, 31, 34, 36, 39, 42, 45, 48, 51, 53, 56, 59, 63, 66, 70, 73, 76, 79, 82, 85, 89, 92, 95, 98, 102, 105, 108, 111, 115, 118], "structure_before_relaxing_A": {"symbols": ["O", "O", "O", "O", "O", "O", "O", "O", "O", "O", "O", "O", "O", "O", "O", "O", "O", "O", "O", "O", "O", "O", "O", "O", "O", "O", "O", "O", "O", "O", "O", "O", "O", "Ti", "Ti", "Ti", "Ti", "Ti", "Ti", "Ti", "Ti", "Ti", "Ti", "Ti", "Ba", "Ba", "Ba", "Ba", "Ba", "Ba", "Ba", "Ba", "Ba", "Ba", "Ba", "O", "O", "O", "O", "O", "O", "O", "O", "O", "O", "O", "O", "O", "O", "O", "O", "O", "O", "O", "O", "O", "O", "O", "O", "O", "O", "O", "O", "O", "O", "O", "O", "O", "O", "O", "O", "O", "O", "O", "Sc", "Sc", "Sc", "Sc", "Sc", "Sc", "Sc", "Sc", "Sc", "Sc", "Sc", "Sc", "Sc", "Bi", "Bi", "Bi", "Bi", "Bi", "Bi", "Bi", "Bi", "Bi", "Bi", "Bi", "Bi", "Bi"], "cell": [[5.697, 0.0, 0.0], [0.0, 5.697, 0.0], [0.0, 0.0, 47.977726]], "positions": [[1.424232, 1.424268, 47.977647], [1.424232, 1.424268, 7.939774], [1.424232, 1.424268, 15.879627], [4.272732, 1.424232, 7.939932], [4.272732, 1.424232, 15.879785], [1.424268, 4.272768, 47.977647], [1.424268, 4.272768, 7.939774], [1.424268, 4.272768, 15.879627], [4.272768, 4.272732, 7.939932], [4.272768, 4.272732, 15.879785], [0.000102, 5.696999, 1.984963], [0.000102, 5.696999, 9.924816], [0.000102, 5.696999, 17.864669], [2.848398, 2.848499, 1.984963], [2.848398, 2.848499, 9.924816], [2.848398, 2.848499, 17.864669], [1.424232, 1.424268, 3.970005], [1.424232, 1.424268, 11.909858], [1.424232, 1.424268, 19.849711], [4.272732, 1.424232, 3.969848], [4.272732, 1.424232, 11.909701], [4.272732, 1.424232, 19.849554], [1.424268, 4.272768, 3.970005], [1.424268, 4.272768, 11.909858], [1.424268, 4.272768, 19.849711], [4.272768, 4.272732, 3.969848], [4.272768, 4.272732, 11.909701], [4.272768, 4.272732, 19.849554], [5.696898, 1e-06, 5.95489], [5.696898, 1e-06, 13.894743], [2.848602, 2.848501, 5.95489], [2.848602, 2.848501, 13.894743], [2.848602, 2.848501, 21.834596], [0.0, 0.0, -0.0], [0.0, 0.0, 7.939853], [0.0, 0.0, 15.879706], [2.8485, 2.8485, 7.939853], [2.8485, 2.8485, 15.879706], [0.0, 0.0, 3.969927], [0.0, 0.0, 11.90978], [0.0, 0.0, 19.849633], [2.8485, 2.8485, 3.969927], [2.8485, 2.8485, 11.90978], [2.8485, 2.8485, 19.849633], [2.848496, 3.5e-05, 1.984963], [2.848496, 3.5e-05, 9.924816], [2.848496, 3.5e-05, 17.864669], [4e-06, 2.848535, 1.984963], [4e-06, 2.848535, 9.924816], [4e-06, 2.848535, 17.864669], [2.848504, 5.696965, 5.95489], [2.848504, 5.696965, 13.894743], [5.696996, 2.848465, 5.95489], [5.696996, 2.848465, 13.894743], [5.696996, 2.848465, 21.834596], [1.068985, 1.7568, 23.397295], [1.068985, 1.7568, 31.441335], [1.068985, 1.7568, 39.485375], [3.917485, 1.0917, 24.293917], [3.917485, 1.0917, 32.337957], [3.917485, 1.0917, 40.381997], [3.917485, 1.0917, 0.448311], [1.779515, 4.6053, 23.397295], [1.779515, 4.6053, 31.441335], [1.779515, 4.6053, 39.485375], [4.628015, 3.9402, 24.293917], [4.628015, 3.9402, 32.337957], [4.628015, 3.9402, 40.381997], [4.628015, 3.9402, 0.448311], [0.65418, 0.176827, 25.856616], [0.65418, 0.176827, 33.900656], [0.65418, 0.176827, 41.944696], [2.19432, 3.025327, 25.856616], [2.19432, 3.025327, 33.900656], [2.19432, 3.025327, 41.944696], [1.068985, 1.7568, 28.315937], [1.068985, 1.7568, 36.359977], [1.068985, 1.7568, 44.404017], [3.917485, 1.0917, 27.419315], [3.917485, 1.0917, 35.463355], [3.917485, 1.0917, 43.507395], [1.779515, 4.6053, 28.315937], [1.779515, 4.6053, 36.359977], [1.779515, 4.6053, 44.404017], [4.628015, 3.9402, 27.419315], [4.628015, 3.9402, 35.463355], [4.628015, 3.9402, 43.507395], [5.04282, 5.520173, 21.834596], [5.04282, 5.520173, 29.878636], [5.04282, 5.520173, 37.922676], [5.04282, 5.520173, 45.966716], [3.50268, 2.671673, 29.878636], [3.50268, 2.671673, 37.922676], [3.50268, 2.671673, 45.966716], [0.0, 0.0, 23.845606], [0.0, 0.0, 31.889646], [0.0, 0.0, 39.933686], [2.8485, 2.8485, 23.845606], [2.8485, 2.8485, 31.889646], [2.8485, 2.8485, 39.933686], [2.8485, 2.8485, 0.0], [0.0, 0.0, 27.867626], [0.0, 0.0, 35.911666], [0.0, 0.0, 43.955706], [2.8485, 2.8485, 27.867626], [2.8485, 2.8485, 35.911666], [2.8485, 2.8485, 43.955706], [2.891847, 5.49618, 25.856616], [2.891847, 5.49618, 33.900656], [2.891847, 5.49618, 41.944696], [5.653653, 2.64768, 25.856616], [5.653653, 2.64768, 33.900656], [5.653653, 2.64768, 41.944696], [2.805153, 0.20082, 21.834596], [2.805153, 0.20082, 29.878636], [2.805153, 0.20082, 37.922676], [2.805153, 0.20082, 45.966716], [0.043347, 3.04932, 29.878636], [0.043347, 3.04932, 37.922676], [0.043347, 3.04932, 45.966716]]}, "structure_after_relaxing_A": {"symbols": ["O", "O", "O", "O", "O", "O", "O", "O", "O", "O", "O", "O", "O", "O", "O", "O", "O", "O", "O", "O", "O", "O", "O", "O", "O", "O", "O", "O", "O", "O", "O", "O", "O", "Ti", "Ti", "Ti", "Ti", "Ti", "Ti", "Ti", "Ti", "Ti", "Ti", "Ti", "Ba", "Ba", "Ba", "Ba", "Ba", "Ba", "Ba", "Ba", "Ba", "Ba", "Ba", "O", "O", "O", "O", "O", "O", "O", "O", "O", "O", "O", "O", "O", "O", "O", "O", "O", "O", "O", "O", "O", "O", "O", "O", "O", "O", "O", "O", "O", "O", "O", "O", "O", "O", "O", "O", "O", "O", "O", "Sc", "Sc", "Sc", "Sc", "Sc", "Sc", "Sc", "Sc", "Sc", "Sc", "Sc", "Sc", "Sc", "Bi", "Bi", "Bi", "Bi", "Bi", "Bi", "Bi", "Bi", "Bi", "Bi", "Bi", "Bi", "Bi"], "cell": [[5.697, 0.0, 0.0], [0.0, 5.697, 0.0], [0.0, 0.0, 47.977726]], "positions": [[1.318328, 1.442819, 47.659502], [1.424232, 1.424268, 7.939774], [1.357207, 1.38872, 15.874906], [4.272732, 1.424232, 7.939932], [4.207933, 1.451263, 15.887694], [1.566289, 4.457267, 47.627628], [1.424268, 4.272768, 7.939774], [1.357817, 4.298676, 15.868874], [4.272768, 4.272732, 7.939932], [4.207314, 4.239286, 15.884234], [0.107714, 5.660291, 1.953925], [0.000102, 5.696999, 9.924816], [-0.026565, 5.675724, 17.86371], [2.776621, 2.830747, 2.046901], [2.848398, 2.848499, 9.924816], [2.773949, 2.844468, 17.848967], [1.407909, 1.344026, 3.997768], [1.424232, 1.424268, 11.909858], [1.334897, 1.379118, 19.867026], [4.324406, 1.350331, 3.942111], [4.272732, 1.424232, 11.909701], [4.20443, 1.435334, 19.771178], [1.444629, 4.210073, 4.011397], [1.424268, 4.272768, 11.909858], [1.351634, 4.288969, 19.890266], [4.248025, 4.214617, 3.951689], [4.272768, 4.272732, 11.909701], [4.187598, 4.219188, 19.810378], [5.689277, -0.019266, 5.96054], [5.696898, 1e-06, 13.894743], [2.861594, 2.822585, 5.980858], [2.848602, 2.848501, 13.894743], [2.935912, 2.612837, 21.787043], [-0.089159, 0.071099, -0.0035], [0.0, 0.0, 7.939853], [0.123388, -0.005341, 15.873264], [2.8485, 2.8485, 7.939853], [2.96811, 2.846095, 15.876857], [0.018149, 0.10991, 3.988075], [0.0, 0.0, 11.90978], [0.127999, 0.009618, 19.822961], [2.842125, 2.972961, 3.956445], [2.8485, 2.8485, 11.90978], [2.976276, 2.869571, 19.816757], [2.840121, 0.014532, 1.987206], [2.848496, 3.5e-05, 9.924816], [2.886918, -0.001314, 17.871892], [0.008942, 2.859542, 2.017824], [4e-06, 2.848535, 9.924816], [0.039124, 2.843041, 17.851711], [2.856295, 5.716686, 5.974841], [2.848504, 5.696965, 13.894743], [5.695819, 2.865689, 5.977786], [5.696996, 2.848465, 13.894743], [5.759874, 2.916175, 21.799786], [1.109318, 1.781895, 23.844652], [1.068985, 1.7568, 31.441335], [1.062616, 1.758877, 39.476742], [3.950607, 1.068457, 23.918277], [3.917485, 1.0917, 32.337957], [3.911608, 1.09399, 40.372311], [4.258463, 1.267249, 0.105459], [1.893992, 4.683829, 23.51814], [1.779515, 4.6053, 31.441335], [1.771987, 4.605547, 39.479508], [4.661513, 3.934764, 24.28617], [4.628015, 3.9402, 32.337957], [4.61799, 3.947838, 40.392168], [4.549214, 4.122531, 0.03502], [0.634374, 0.057484, 25.925386], [0.65418, 0.176827, 33.900656], [0.669494, 0.197032, 41.911332], [2.250014, 3.16108, 25.91677], [2.19432, 3.025327, 33.900656], [2.188613, 3.011868, 41.926427], [1.096437, 1.764013, 28.338964], [1.068985, 1.7568, 36.359977], [1.286306, 1.578716, 44.499376], [3.921102, 1.107497, 27.455749], [3.917485, 1.0917, 35.463355], [4.000653, 1.122905, 43.439412], [1.813044, 4.633792, 28.299143], [1.779515, 4.6053, 36.359977], [1.78158, 4.583239, 44.310881], [4.595763, 3.980763, 27.423696], [4.628015, 3.9402, 35.463355], [4.697926, 3.902655, 43.59558], [5.366704, 5.699228, 21.785529], [5.04712, 5.524911, 29.897045], [5.04282, 5.520173, 37.922676], [5.365502, 5.48359, 45.957902], [3.524902, 2.688326, 29.905442], [3.50268, 2.671673, 37.922676], [3.402247, 2.740815, 45.913259], [0.140947, -0.011461, 23.899302], [0.0, 0.0, 31.889646], [-0.003864, 0.007364, 39.919848], [2.824088, 2.877235, 23.884454], [2.8485, 2.8485, 31.889646], [2.834992, 2.849873, 39.929783], [2.867085, 2.893033, -0.070012], [-0.028884, 0.020329, 27.896069], [0.0, 0.0, 35.911666], [0.016603, 0.019581, 43.912572], [2.902702, 2.848179, 27.922619], [2.8485, 2.8485, 35.911666], [2.836512, 2.841659, 43.9363], [2.84684, 5.415118, 25.897612], [2.891847, 5.49618, 33.900656], [2.881538, 5.512303, 41.95126], [5.734162, 2.685217, 25.822584], [5.653653, 2.64768, 33.900656], [5.62735, 2.659581, 41.925283], [3.13419, 0.307412, 21.968663], [2.804813, 0.205671, 29.874462], [2.805153, 0.20082, 37.922676], [2.500301, 0.258634, 45.940235], [0.067479, 3.053575, 29.889757], [0.043347, 3.04932, 37.922676], [-0.149664, 3.260526, 46.048894]]}}, "run_times": ["r²SCAN relaxation of a strained layer in the DFT code, 4 runs (20 atoms): 26 to 44 s each on 16 vCPUs (AMD EPYC, Intel Xeon).", "r²SCAN bands and permittivity of a strained layer in the DFT code, 2 runs (20 atoms): 56 to 84 s each on 16 vCPUs (AMD EPYC, Intel Xeon).", "r²SCAN, HSE06, dielectric-dependent hybrid and spin–orbit levels of a strained layer in the DFT code, 2 runs (20 atoms): 177 to 326 s each on 16 vCPUs (Intel Xeon).", "r²SCAN relaxation of the superlattice (120 atoms): 694 s on 16 vCPUs (Intel Xeon)."]}